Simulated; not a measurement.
{"formula": "MnAl6", "space_group": "Cmcm", "property": "orbital make-up of the electronic states", "method": {"name": "r²SCAN, with Löwdin's projections of the states", "program": "our DFT code", "known_error": "In our tests on 61 crystals, our DFT code and VASP agreed within 0.05 eV on a centre and 1 point on a share nine times in ten, but another choice of orbitals often changes a share by 10 to 60% of itself, and typically moves a centre by 0.1 eV, or by 0.3 for an early metal's d and 0.7 for a metal's p."}, "notes": ["Our DFT code projects the states on free atoms' orbitals, made orthogonal by Löwdin's method, and our own script averages over energy, so counts and shares are approximate.", "A shell's centre is the mean energy of the middle 80% of its filled states, over all its element's atoms, and its marks are the means around their 10% and 90% points. Its count includes its share of the bonds, so a formally empty shell has one too.", "Energies are from the Fermi level, and states are counted down to −12 eV, or −17 for Al 3p. A shell may have gaps between its marks, so its centre is a mean and needn't be a level. Weight in a distant band can pull a mark far out, and the centre too.", "Densities of states are of both spins, and are converged to about 5%, except beside narrow peaks and in dips. Those at the Fermi level are averaged over about 0.1 eV, so beside a steep edge they take in its tail.", "The rest of the states lies in shells that aren't named, such as most elements' outer s, or in no orbital, as between the atoms. Most metals' empty p shells aren't projected on, so their neighbours' counts and shares take in part of that weight.", "The remaining notes are on the crystal's structure and ground state.", "r²SCAN can give a metal moments that are too large, or that the real one lacks, and can choose the wrong order."], "values": {"filled_shells": {"Mn 3d": {"electrons_per_atom": 6.2, "centre_eV": -1.87, "lower_mark_eV": -3.8, "upper_mark_eV": -0.6}, "Al 3p": {"electrons_per_atom": 2.1, "centre_eV": -4.22, "lower_mark_eV": -8.6, "upper_mark_eV": -0.9}}, "states_at_the_fermi_level_per_eV_per_atom": 0.3, "mean_states_per_eV_per_atom_in_ranges_from_the_fermi_level": {"−1.5 to 0 eV": 0.53, "−0.3 to 0 eV": 0.32, "0 to 0.3 eV": 0.27, "0 to 1.5 eV": 0.37}, "shares_at_the_fermi_level_percent": {"Al 3p": 44, "Mn 3d": 37, "the rest": 19}, "states_at_the_fermi_level_per_eV_per_atom_of_its_element": {"Mn 3d": 0.78, "Al 3p": 0.15}}, "structure": {"cell": {"a": 7.502, "b": 6.427, "c": 8.815}, "sites": [["Mn", "4c", 0, 0.0382, 0.25], ["Al", "8e", 0.1748, 0, 0], ["Al", "8f", 0, 0.3581, 0.1001], ["Al", "8g", 0.1835, 0.7111, 0.25]], "relaxed_in": "r²SCAN", "starting_structure": "a calculated one from the Materials Project"}, "ground_state": {"method": "r²SCAN", "program": "our DFT code", "energy_above_hull_meV_per_atom": 16, "magnetic_order": "antiferromagnetic"}, "notes_on_the_results": {"notes": ["Within 1.5 eV of the Fermi level the density of states, per eV and atom and averaged over about 0.1 eV, is highest (0.74) at −1.30 eV. It stays above half of that from −1.83 to −0.33 eV. Within 1.5 eV of the Fermi level it is lowest (0.24) at +0.25 eV."]}, "run_times": {"this_property": ["Our DFT code, r²SCAN single point with density of states (14 atoms, 196 k-points, 1,568-point k-mesh for the density of states, spin-polarised): 94 s on 16 vCPUs (Intel Xeon)."]}}